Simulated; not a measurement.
{"formula": "La3RhSn", "space_group": "Amm2", "property": "magnetic ground state among collinear orders", "method": {"name": "r²SCAN", "program": "dft", "known_error": "On metals with no moment on V to Ni or in an f shell in our tests, it told rightly whether a magnet has a net moment or is an antiferromagnet in 4 of 7, gave moments to 7 of 18 that have no magnetic order, and made weak magnets' moments several times too large. Its competing phases and elements may have used any of our builds. Put on one zero, their energies agreed within 0.13 meV per atom in nine of ten, but about one magnetic run in fifty ended in another state."}, "notes": ["The moments are spins alone, and a site's is that within a sphere whose radius is about 0.4 of its atom's shortest bond.", "A label such as La1 counts that element's sites, in the structure's order.", "The values with spin–orbit coupling rest on a further run, with no atom moved and the spins started along c. All the others leave it out.", "r²SCAN can give a metal moments that are too large, or that the real one lacks, and can choose the wrong order."], "caution": "Some of these results are doubtful; see the notes after them.", "structure": {"cell": {"a": 4.713, "b": 15.541, "c": 8.418}, "sites": [["La", "2a", 0, 0, 0], ["La", "2b", 0.5, 0, 0.3887], ["La", "4d", 0, 0.2219, 0.3861], ["La", "4e", 0.5, 0.1287, 0.7237], ["Rh", "4d", 0, 0.0846, 0.6011], ["Sn", "4e", 0.5, 0.1547, 0.1108]], "relaxed_in": "r²SCAN", "starting_structure": "a calculated one from the Open Quantum Materials Database"}, "values": {"magnetic_order": "ferromagnetic", "kind_of_order_is_decided_in_this_method": true, "net_moment_μB_per_formula_unit": 0.24, "magnetisation_T": 0.018, "site_moments_μB": {"La1": 0.15}, "spin_polarisation_at_fermi_level_percent": -10, "with_spin_orbit": {"net_spin_moment_μB_per_formula_unit": 0.23}, "without_it_on_the_same_k_points": {"net_spin_moment_μB_per_formula_unit": 0.23}, "list_of_orders": [{"order": "parallel spins", "energy_meV_per_magnetic_atom": 0}, {"order": "spins opposed in all of the La1–La1 pairs at 8.42 Å", "energy_meV_per_magnetic_atom": 7.0}, {"order": "no moments", "energy_meV_per_magnetic_atom": 49}]}, "ground_state": {"method": "r²SCAN", "program": "dft", "energy_above_hull_meV_per_atom": 65}, "notes_on_the_results": {"notes": ["By their coarse meshes of k-points, the list's energies can be several meV off.", "The polarisation is averaged over about 0.1 eV, and is negative since it favours the minority spin.", "Another structure of this formula, one from Alexandria in space group Pnma, lies 56 meV per atom below the crystal.", "This is the lowest state found from eight collinear starts. The list's distances and energies, per magnetic atom, are from rougher runs with fewer k-points, on the structure relaxed from parallel spins. With the full k-points, and relaxed only where that promised a gain, the best other state lies 5.0 meV per magnetic atom higher. The atoms that count as magnetic here are 1/6 of the La."]}}